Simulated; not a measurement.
{"formula": "Ba2Ir3O8", "space_group": "C2/m", "property": "shifts of the vibrations at Γ with pressure", "method": {"name": "harmonic modes at Γ, from force constants by displacements in r²SCAN, in cells with 1% less and more volume, with the shape and atoms relaxed, in the same magnetic order", "program": "The DFT code, with our own scripts for the modes and their slopes", "known_error": "We haven't tested a magnet's slopes against measurement, but in 14 insulators without moments, half of 62 measured slopes, all under 10 cm⁻¹ per GPa, were met within 0.4."}, "notes": ["A Grüneisen parameter is −d ln ν/d ln V, and a slope is that times the frequency over the bulk modulus, both at zero pressure and 0 K.", "In our tests, two codes' Grüneisen parameters differed by up to 0.15 for lines above 170 cm⁻¹, and mostly by up to 0.4 for those from 90 to 150, and none under 90 was compared. For a line near 90 cm⁻¹ that pressure softens fast, they were −5.9 and −4.4.", "Polar modes are taken at their transverse frequencies.", "The magnetic order lowers the symmetry, and so splits some lines. Their means are given.", "The cell's angles change too, so the axes' changes needn't add up to the volume's.", "The values leave out spin–orbit coupling.", "The remaining notes are on the crystal's structure and ground state.", "The ground state's two gaps alone don't show whether spin–orbit coupling has inverted the bands.", "With spin–orbit coupling a gap in r²SCAN is usually too narrow, unless the bands are inverted, so it needn't be nearer the real one than the gap without.", "r²SCAN can choose the wrong magnetic order, or give one to a crystal that really has none."], "caution": "The crystal's structure or ground state is in some doubt; see the notes after the results.", "values": {"highest_mode_slope_cm-1_per_GPa": 4.0, "highest_mode_gruneisen_parameter": 0.69, "least_gruneisen_parameter_of_modes_from_50_cm-1": -0.3, "modes": [{"frequency_cm-1": 93, "symmetry": "Au", "allowed_in": "infrared", "gruneisen_parameter": 1.2, "slope_cm-1_per_GPa": 1.0, "kinetic_energy_and_motion": "Ba 67%, Ir 29%"}, {"frequency_cm-1": 98, "symmetry": "Bg", "allowed_in": "Raman", "gruneisen_parameter": -0.3, "slope_cm-1_per_GPa": -0.3, "kinetic_energy_and_motion": "Ba 58%, Ir 35%"}, {"frequency_cm-1": 103, "symmetry": "Ag", "allowed_in": "Raman", "gruneisen_parameter": 2.0, "slope_cm-1_per_GPa": 1.9, "kinetic_energy_and_motion": "Ba 97%"}, {"frequency_cm-1": 103, "symmetry": "Bu", "allowed_in": "infrared", "gruneisen_parameter": 2.0, "slope_cm-1_per_GPa": 1.9, "kinetic_energy_and_motion": "Ba 68%, Ir 28%"}, {"frequency_cm-1": 111, "symmetry": "Ag", "allowed_in": "Raman", "gruneisen_parameter": 2.0, "slope_cm-1_per_GPa": 2.0, "kinetic_energy_and_motion": "Ba 99%"}, {"frequency_cm-1": 116, "symmetry": "Bu", "allowed_in": "infrared", "gruneisen_parameter": 0.7, "slope_cm-1_per_GPa": 0.8, "kinetic_energy_and_motion": "Ir 42%, Ba 41%, O 17%"}, {"frequency_cm-1": 137, "symmetry": "Bg", "allowed_in": "Raman", "gruneisen_parameter": 1.2, "slope_cm-1_per_GPa": 1.5, "kinetic_energy_and_motion": "Ir 55%, Ba 31%"}, {"frequency_cm-1": 145, "symmetry": "Bu", "allowed_in": "infrared", "gruneisen_parameter": 1.4, "slope_cm-1_per_GPa": 1.9, "kinetic_energy_and_motion": "Ir 62%, Ba 31%"}, {"frequency_cm-1": 171, "symmetry": "Bg", "allowed_in": "Raman", "gruneisen_parameter": 0.38, "slope_cm-1_per_GPa": 0.6, "kinetic_energy_and_motion": "Ir 85%"}, {"frequency_cm-1": 176, "symmetry": "Au", "allowed_in": "infrared", "gruneisen_parameter": 0.71, "slope_cm-1_per_GPa": 1.1, "kinetic_energy_and_motion": "Ir 89%"}, {"frequency_cm-1": 238, "symmetry": "Ag", "allowed_in": "Raman", "gruneisen_parameter": 0.81, "slope_cm-1_per_GPa": 1.7, "kinetic_energy_and_motion": "O 77%, Ir 22%"}, {"frequency_cm-1": 240, "symmetry": "Bu", "allowed_in": "infrared", "gruneisen_parameter": 0.84, "slope_cm-1_per_GPa": 1.8, "kinetic_energy_and_motion": "Ir 67%, O 32%"}, {"frequency_cm-1": 244, "symmetry": "Bg", "allowed_in": "Raman", "gruneisen_parameter": 0.94, "slope_cm-1_per_GPa": 2.1, "kinetic_energy_and_motion": "O 91%"}, {"frequency_cm-1": 276, "symmetry": "Ag", "allowed_in": "Raman", "gruneisen_parameter": 0.89, "slope_cm-1_per_GPa": 2.2, "kinetic_energy_and_motion": "Ir 71%, O 27%"}, {"frequency_cm-1": 298, "symmetry": "Bu", "allowed_in": "infrared", "gruneisen_parameter": 0.65, "slope_cm-1_per_GPa": 1.8, "kinetic_energy_and_motion": "O 57%, Ir 42%"}, {"frequency_cm-1": 316, "symmetry": "Au", "allowed_in": "infrared", "gruneisen_parameter": 1.06, "slope_cm-1_per_GPa": 3.0, "kinetic_energy_and_motion": "O 97%"}, {"frequency_cm-1": 351, "symmetry": "Bu", "allowed_in": "infrared", "gruneisen_parameter": 0.73, "slope_cm-1_per_GPa": 2.3, "kinetic_energy_and_motion": "O 92%"}, {"frequency_cm-1": 351, "symmetry": "Ag", "allowed_in": "Raman", "gruneisen_parameter": 0.71, "slope_cm-1_per_GPa": 2.2, "kinetic_energy_and_motion": "O 95%"}, {"frequency_cm-1": 421, "symmetry": "Bu", "allowed_in": "infrared", "gruneisen_parameter": 0.64, "slope_cm-1_per_GPa": 2.4, "kinetic_energy_and_motion": "O 95%; stretches Ir–O"}, {"frequency_cm-1": 425, "symmetry": "Bg", "allowed_in": "Raman", "gruneisen_parameter": 0.91, "slope_cm-1_per_GPa": 3.5, "kinetic_energy_and_motion": "O 93%; stretches Ir–O"}, {"frequency_cm-1": 453, "symmetry": "Ag", "allowed_in": "Raman", "gruneisen_parameter": 0.54, "slope_cm-1_per_GPa": 2.2, "kinetic_energy_and_motion": "O 100%; stretches Ir–O"}, {"frequency_cm-1": 480, "symmetry": "Bg", "allowed_in": "Raman", "gruneisen_parameter": 1.14, "slope_cm-1_per_GPa": 4.9, "kinetic_energy_and_motion": "O 95%; stretches Ir–O"}, {"frequency_cm-1": 481, "symmetry": "Au", "allowed_in": "infrared", "gruneisen_parameter": 0.92, "slope_cm-1_per_GPa": 4.0, "kinetic_energy_and_motion": "O 92%; stretches Ir–O"}, {"frequency_cm-1": 497, "symmetry": "Bu", "allowed_in": "infrared", "gruneisen_parameter": 1.07, "slope_cm-1_per_GPa": 4.8, "kinetic_energy_and_motion": "O 90%; stretches Ir–O"}, {"frequency_cm-1": 517, "symmetry": "Bg", "allowed_in": "Raman", "gruneisen_parameter": 1.16, "slope_cm-1_per_GPa": 5.4, "kinetic_energy_and_motion": "O 99%; stretches Ir–O"}, {"frequency_cm-1": 518, "symmetry": "Au", "allowed_in": "infrared", "gruneisen_parameter": 1.34, "slope_cm-1_per_GPa": 6.3, "kinetic_energy_and_motion": "O 91%; stretches Ir–O"}, {"frequency_cm-1": 519, "symmetry": "Bu", "allowed_in": "infrared", "gruneisen_parameter": 0.92, "slope_cm-1_per_GPa": 4.3, "kinetic_energy_and_motion": "O 92%; stretches Ir–O"}, {"frequency_cm-1": 527, "symmetry": "Bu", "allowed_in": "infrared", "gruneisen_parameter": 1.06, "slope_cm-1_per_GPa": 5.1, "kinetic_energy_and_motion": "O 91%; stretches Ir–O"}, {"frequency_cm-1": 538, "symmetry": "Ag", "allowed_in": "Raman", "gruneisen_parameter": 0.84, "slope_cm-1_per_GPa": 4.1, "kinetic_energy_and_motion": "O 100%; stretches Ir–O"}, {"frequency_cm-1": 544, "symmetry": "Au", "allowed_in": "infrared", "gruneisen_parameter": 0.87, "slope_cm-1_per_GPa": 4.3, "kinetic_energy_and_motion": "O 100%; stretches Ir–O"}, {"frequency_cm-1": 551, "symmetry": "Ag", "allowed_in": "Raman", "gruneisen_parameter": 1.09, "slope_cm-1_per_GPa": 5.4, "kinetic_energy_and_motion": "O 100%; stretches Ir–O"}, {"frequency_cm-1": 557, "symmetry": "Bu", "allowed_in": "infrared", "gruneisen_parameter": 0.87, "slope_cm-1_per_GPa": 4.4, "kinetic_energy_and_motion": "O 98%; stretches Ir–O"}, {"frequency_cm-1": 558, "symmetry": "Bg", "allowed_in": "Raman", "gruneisen_parameter": 1.17, "slope_cm-1_per_GPa": 5.9, "kinetic_energy_and_motion": "O 95%; stretches Ir–O"}, {"frequency_cm-1": 575, "symmetry": "Au", "allowed_in": "infrared", "gruneisen_parameter": 0.99, "slope_cm-1_per_GPa": 5.1, "kinetic_energy_and_motion": "O 96%; stretches Ir–O"}, {"frequency_cm-1": 586, "symmetry": "Ag", "allowed_in": "Raman", "gruneisen_parameter": 0.81, "slope_cm-1_per_GPa": 4.3, "kinetic_energy_and_motion": "O 100%; stretches Ir–O"}, {"frequency_cm-1": 638, "symmetry": "Ag", "allowed_in": "Raman", "gruneisen_parameter": 0.69, "slope_cm-1_per_GPa": 4.0, "kinetic_energy_and_motion": "O 100%; stretches Ir–O"}], "bulk_modulus_GPa": 111, "percent_change_of_axes_for_1_percent_of_volume": {"a": 0.62, "b": 0.23, "c": 0.16}}, "structure": {"cell": {"a": 11.945, "b": 6.435, "c": 5.459, "beta": 110.43}, "sites": [["Ba", "4i", 0.2837, 0, 0.8267], ["Ir", "2a", 0, 0, 0], ["Ir", "4h", 0, 0.2538, 0.5], ["O", "4i", 0.0864, 0, 0.4049], ["O", "4i", 0.4036, 0, 0.5237], ["O", "8j", 0.0894, 0.2153, 0.8799]], "relaxed_in": "r²SCAN", "starting_structure": "a calculated one from the Alexandria database"}, "ground_state": {"method": "r²SCAN", "program": "dft", "energy_above_hull_meV_per_atom": 42, "magnetic_order": "antiferromagnetic"}, "notes_on_the_results": {"notes": ["A separate calculation of its harmonic spectrum, by frozen waves, found no imaginary mode at its own wavevectors.", "The remaining notes are on the crystal's structure and ground state.", "In its magnetic order, a distortion strains the crystal by up to 1.8% and shifts atoms by up to 0.08 Å, which is averaged out in the structure that is given.", "In r²SCAN, a gap as narrow as this crystal's is often half the real one, or less."]}, "run_times": {"this_property": ["r²SCAN relaxation in a fixed cell, 11 runs (26 atoms, 120 k-points, spin-polarised): from 42 s (1 step) to 1.7 min (6 steps) on 16 vCPUs (AMD EPYC), summing to 13 min.", "r²SCAN finite-difference Γ-point phonons with their ground state, 3 runs (26 atoms, 120 k-points, spin-polarised): 37 to 39 min each on 16 vCPUs (Intel Xeon), summing to 1.9 h.", "Together these used 34 vCPU-hours."]}}